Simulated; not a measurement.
{"formula": "Ni2Si", "space_group": "Pnma", "property": "a calculation that gave no result", "of": {"calculation": "a search for hops corrected by DFT", "settings": {"ion": "Ni", "by": "vacancy", "directions": 3}}, "method": {"name": "a search for hops corrected by DFT, for the crystal as relaxed in r²SCAN", "program": "UPET 0.3.1, and the DFT code"}, "structure": {"cell": {"a": 4.935, "b": 3.698, "c": 7.006}, "sites": [["Ni", "4c", 0.042, 0.25, 0.2058], ["Ni", "4c", 0.1707, 0.25, 0.56], ["Si", "4c", 0.2102, 0.25, 0.8857]], "relaxed_in": "r²SCAN", "starting_structure": "a measured one from the Crystallography Open Database"}, "ground_state": {"method": "r²SCAN", "program": "dft", "energy_above_hull_meV_per_atom": 0, "magnetic_order": "none"}, "notes_on_the_results": {"notes": ["No barrier is given for Ni by vacancies in all three directions, since the lowest path that was found between Ni's own sites needs a hop of 2.61 Å, while Si's lie 2.29 Å from them, so that a cycle of jumps through those, which isn't tried, may be lower. The search ran in the learned potential PET-MAD, in a supercell of 48 atoms that repeats every 8.6 Å, with the crystal's lattice held. The vacancy is neutral, since the crystal is a metal. As the potential relaxes it, without DFT, the vacancy is lowest at Ni2. It is 0.09 eV higher at Ni1. In r²SCAN, with the potential's correction for the cell's size, Ni1 is the lowest, and Ni2 is 0.01 eV higher. Energies are counted from the vacancy's lowest form, and the potential's values, with the same correction for the cell's size, are in brackets. Those come from structures that the potential relaxed and DFT didn't. The vacancy's hops calculated in r²SCAN are one from Ni1 to Ni2, of 2.56 Å in the ac plane, with its saddle at 1.14 eV (1.09); one from Ni1 to Ni2, of 2.61 Å in the ac plane, at 1.42 eV (1.48); one from Ni1 to Ni1, of 2.54 Å in the ac plane, at 1.42 eV (1.35); one from Ni1 to Ni2, of 2.69 Å, at 1.55 eV (1.37). For the form that is 0.01 eV higher and the lowest vacancy, DFT's energy is that of a structure which the potential relaxed and DFT didn't. The potential's own energies, on structures that it relaxed and DFT didn't, give 1.35 eV. Taken as they stand, DFT's give a path in all three directions at 1.42 eV, which includes −0.01 eV for the cell's size, from structures that the potential relaxed and DFT didn't. That figure fails a check, so it may be far off, and doesn't count as a value. The path also needs 1 other kind of hop, with a lower saddle, which only the potential calculated. In the supercell the potential has 1.02 eV for the saddle that limits its own easiest path, and on the same structures, with no atom moved, a second potential, PET-OMat, has 0.98 eV."]}, "run_times": {"this_calculation": ["The learned potential PET-MAD, relaxations and nudged elastic bands for a vacancy's hops (47 atoms, at least 6 paths, minima and saddles relaxed again with 287 atoms): 3.6 min on 16 vCPUs (AMD EPYC).", "The learned potential PET-MAD, finite-difference Hessian to precondition DFT's steps, 6 runs (47 atoms): 46 to 74 s each on 4 vCPUs (AMD EPYC), summing to 6.3 min.", "r²SCAN single point, 11 runs (47 atoms, 105 k-points): 86 s to 7.2 min each on 16 vCPUs, summing to 35 min.", "Together these used 11 vCPU-hours."]}}